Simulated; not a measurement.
{"formula": "CsK2Cu3As2", "space_group": "R-3m", "property": "electric field gradients and quadrupole couplings", "method": {"name": "r²SCAN+rVV10", "program": "dft", "known_error": "In our tests on 74 crystals, 83 quadrupole couplings of various elements lay typically 10% from the measured ones, and within 25% four times in five, though small ones can be far off."}, "notes": ["The gradients are for atoms at rest. Vzz is the tensor's principal value of largest size. A coupling is the size of eQVzz/h, for the isotope's tabulated quadrupole moment Q (Stone, IAEA, INDC(NDS)-0833, 2021).", "The remaining notes are on the crystal's structure and ground state.", "The gap in r²SCAN+rVV10 is typically 20 to 30% too narrow, by our tests."], "structure": {"cell": {"a": 5.798, "c": 20.827}, "sites": [["Cs", "3a", 0, 0, 0], ["K", "6c", 0, 0, 0.4115], ["Cu", "9d", 0.5, 0, 0.5], ["As", "6c", 0, 0, 0.2446]], "relaxed_in": "r²SCAN+rVV10", "starting_structure": "a calculated one from the Open Quantum Materials Database"}, "values": {"sites": {"Cs": {"Vzz_1e21_V_per_m2": -5.6, "asymmetry": 0.0, "isotope": "133Cs", "quadrupole_coupling_size_MHz": 0.464, "highest_NQR_line_MHz": 0.099}, "K": {"Vzz_1e21_V_per_m2": 1.25, "asymmetry": 0.0, "isotope": "39K", "quadrupole_coupling_size_MHz": 1.82, "highest_NQR_line_MHz": 0.91}, "Cu": {"Vzz_1e21_V_per_m2": -8.76, "asymmetry": 0.04, "Vzz_axis": "towards a neighbouring As", "isotope": "63Cu", "quadrupole_coupling_size_MHz": 46.6, "highest_NQR_line_MHz": 23.3}, "As": {"Vzz_1e21_V_per_m2": 1.07, "asymmetry": 0.0, "isotope": "75As", "quadrupole_coupling_size_MHz": 8.03, "highest_NQR_line_MHz": 4.01}}}, "ground_state": {"method": "r²SCAN+rVV10", "program": "dft", "energy_above_hull_meV_per_atom": 0, "magnetic_order": "none"}, "notes_on_the_results": {"notes": ["Among the atoms of Cu, Vzz lies along 3 different directions.", "By Löwdin's projections, Cu's d orbitals hold 9.80 electrons, and dxy + dx²−y² − (dxz + dyz)/2 − dz² is +0.12, with z along the axis of Vzz. These counts move charge from anions to cations, so they compare only between sites with like neighbours, and to about 0.03 electron. A positive imbalance makes Vzz more positive, but uneven p orbitals, which aren't counted, often outweigh it."]}, "run_times": {"this_property": ["r²SCAN+rVV10 single point with electric field gradients (8 atoms, 196 k-points): 19 s on 4 vCPUs (Intel Xeon).", "r²SCAN+rVV10 single point (8 atoms, 196 k-points): 39 s on 4 vCPUs (Intel Xeon).", "Together these used 3.9 vCPU-minutes."]}}